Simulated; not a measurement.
{"formula": "Bi4O3(BO3)2", "space_group": "P2_1/c", "property": "the electronic and static permittivities, Born charges and optical vibrations at Γ", "method": {"name": "the dielectric response, starting from the crystal as relaxed in B3LYP", "program": "our DFT code", "run_in": "B3LYP", "as_run": ["Our DFT code calculated the response to a field and the vibrations at Γ by perturbation theory in B3LYP, for the relaxed crystal. The force constants come from a coarser k-mesh than usual, and are corrected by the change that r²SCAN shows between the two."], "by_quantity": ["birefringence: B3LYP, of the electrons alone, at long wavelengths; in size", "refractive index: B3LYP, of the electrons alone, at long wavelengths"], "in_general": "Perturbation theory gives the electronic permittivity and, except in most magnets, the Born charges. Where it can't take the ground state's functional, another stands in. Harmonic vibrations give the ions' part. Against measurements, r²SCAN's electronic permittivity was typically 5% off (HSE06's 2%), at worst 31% high or 66% low, and the top frequency 3%. Across 120 crystals, r²SCAN's static permittivity was typically 4% off below 20, and 21% above. Our DFT code gives the electrons' response and force constants. A repeat uses VASP. Our own scripts take slopes where runs give only forces or Berry phases, impose symmetry and sum rules, find the modes, and apply Gonze and Lee's formulas.", "caveats": ["Those differ slightly, which adds to the error of any difference between the runs, and can by itself fail a check."]}, "notes": ["Our DFT code calculated the response to a field and the vibrations at Γ by perturbation theory in B3LYP, for the relaxed crystal. The force constants come from a coarser k-mesh than usual, and are corrected by the change that r²SCAN shows between the two."], "caution": "Some of these results are doubtful; see the notes after them.", "structure": {"cell": {"a": 11.315, "b": 6.785, "c": 11.26, "beta": 90.08}, "sites": [["Bi", "4e", 0.0072, 0.0819, 0.1555], ["Bi", "4e", 0.1547, 0.5782, 0.0186], ["Bi", "4e", 0.3031, 0.0615, 0.9853], ["Bi", "4e", 0.4984, 0.0134, 0.3487], ["B", "4e", 0.2554, 0.2438, 0.7645], ["B", "4e", 0.272, 0.731, 0.2441], ["O", "4e", -0.0032, 0.6132, 0.9016], ["O", "4e", 0.1151, 0.5901, 0.5024], ["O", "4e", 0.1558, 0.6812, 0.2168], ["O", "4e", 0.1846, 0.2372, 0.8656], ["O", "4e", 0.2136, 0.1824, 0.1594], ["O", "4e", 0.3069, 0.7303, 0.8575], ["O", "4e", 0.3503, 0.7657, 0.6486], ["O", "4e", 0.3674, 0.1719, 0.7795], ["O", "4e", 0.4221, 0.1551, 0.5108]], "relaxed_in": "B3LYP", "starting_structure": "a measured one from the Crystallography Open Database"}, "values": {"electronic_permittivity": 4.56, "static_permittivity": null, "refractive_index": 2.136, "birefringence": 0.056, "lowest_optical_vibration_at_Γ_in_cm⁻¹": -20, "highest_vibration_at_Γ_without_the_longitudinal_shift_in_cm⁻¹": 1334, "highest_vibration_at_Γ_with_the_longitudinal_shift_in_cm⁻¹": 1337}, "notes_on_the_results": {"notes": ["Electronic permittivity ε∞, with the ions held: 4.43 along b, and from 4.58 to 4.67 in the plane of a and c, with a mean of 4.56. Well below the gap and above the vibrations, the mean gives a refractive index of 2.136, and the birefringence is 0.056.", "Born charges in e, as means over directions, with their range over an element's sites: Bi +4.23 to +4.57, B +2.21 to +2.26, O −2.70 to −2.20.", "The static permittivity is too unsure to count as a result. A polar vibration, at 20i cm⁻¹, is too near zero to tell whether the crystal would distort, since for such a vibration a real frequency under 25 cm⁻¹ can't be told from an imaginary one. From the electrons and the real vibrations alone, the static permittivity would be 24.6 along b, and from 19.3 to 207 in the plane of a and c, with a mean of 83.5.", "Optical vibrations at Γ, without the longitudinal shift, run from 20i to 1334 cm⁻¹, and number 177. The lowest one's kinetic energy is 59% Bi and 37% O, and the highest one's 74% B and 26% O. With the field that a long polar wave brings, the highest frequency in any direction is 1337 cm⁻¹.", "By site, the lowest vibration's kinetic energy is 28% Bi3, 24% O6 and 21% Bi2."], "on_the_method": {"caveats": ["The static permittivity is too unsure to count as a result. A polar vibration, at 20i cm⁻¹, is too near zero to tell whether the crystal would distort, since for such a vibration a real frequency under 25 cm⁻¹ can't be told from an imaginary one."]}}, "run_times": {"this_calculation": ["Our DFT code, B3LYP DFPT Γ-point phonons with their ground state (60 atoms, 8 k-points): 5.2 h on 32 vCPUs (AMD EPYC).", "Our DFT code, r²SCAN DFPT Γ-point phonons with their ground state, 2 runs (60 atoms): 4.0 min (12 k-points) and 6.0 min (8 k-points) on 16 vCPUs (AMD EPYC).", "Our DFT code, B3LYP single point (60 atoms, 4 k-points): 56 s on 16 vCPUs (AMD EPYC).", "Our DFT code, B3LYP DFPT permittivity and Born charges with their ground state, 2 runs (60 atoms): 14 min (4 k-points) and 6.1 h (12 k-points) on 32 vCPUs (AMD EPYC).", "Our DFT code, r²SCAN DFPT permittivity and Born charges with their ground state (60 atoms, 4 k-points): 7.5 min on 16 vCPUs (Intel Xeon).", "Our DFT code, r²SCAN DFPT permittivity and Born charges with their ground state (60 atoms, 12 k-points, further k-points of its own for the field's response): 61 s on 16 vCPUs (AMD EPYC).", "Together these used 375 vCPU-hours."]}}